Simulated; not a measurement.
{"formula": "TiFeRuSi", "space_group": "F-43m", "property": "point defect", "of": {"defect": "B on Si's site"}, "method": {"name": "HSE06 supercell at one k-point, with the atoms held where r²SCAN left them after a search in PBEsol, and corrected for its size", "program": "VASP 6.6.1, with our DFT code for the band gap and the permittivities, and pydefect 0.10.1 for the correction"}, "notes": ["Charges from +1 to −1 were calculated, in a supercell of 64 atoms whose images lie 10.1 Å apart. There, at one mean-value k-point, away from Γ, VASP relaxed seven defect structures with PBEsol, and then, with r²SCAN, the best at each charge that the defect held. A relaxation stops, often at its first step in the second functional, once it is predicted to gain under 4 meV more in the first or 8 meV in the second, and that gain is counted. One that runs out of steps may have up to 50 meV left. The size correction (after Kumagai and Oba) uses a static permittivity of 52.", "This method can miss carriers that trap themselves on low-spin Co in its oxides, so it may miss one on Fe and Ru here, and a shallow level may in truth be deep.", "Only the nearest neighbours are listed, so longer bonds may be left out.", "A shallow level's depth isn't the hybrid's own, since the model takes its mass and permittivity from the study in r²SCAN. HSE06 may make the gap of a non-magnetic compound of Fe far too wide, as it does pyrite's by over 1 eV, so levels may lie nearer one edge or both than is given.", "The remaining notes are on the crystal's structure and ground state.", "r²SCAN puts the magnetic metals Cr, Fe and Co too low in energy beside many of their compounds, so one that has been made can seem unstable, most of all where that element is among its competing phases.", "In an intermetallic compound, boride, carbide or silicide of a transition metal, the gap in r²SCAN can be too wide as well as too narrow."], "caution": "Some of these results are doubtful; see the notes after them.", "structure": {"cell": {"a": 5.821}, "sites": [["Ti", "4a", 0, 0, 0], ["Fe", "4c", 0.25, 0.25, 0.25], ["Ru", "4d", 0.75, 0.75, 0.75], ["Si", "4b", 0.5, 0.5, 0.5]], "relaxed_in": "r²SCAN", "starting_structure": "a calculated one from the Open Quantum Materials Database"}, "values": {"host_band_gap_eV": 1.37, "stable_charges": [0, -1], "transition_levels": [{"charges": "0/-1", "above_valence_band_eV": 0.0, "below_conduction_band_eV": 1.37, "kind": "shallow acceptor"}]}, "ground_state": {"method": "r²SCAN", "program": "our DFT code", "energy_above_hull_meV_per_atom": 39, "magnetic_order": "none"}, "notes_on_the_results": {"notes": ["VASP then ran HSE06 on two of the defect's structures and on the perfect cell, with the atoms held. Those are the states that were stable in r²SCAN or might become so, and the hybrid hasn't tested any other charge. The valence-band top is the perfect cell's highest level, moved by r²SCAN's step from its k-point to the true top, and the gap of 1.4 eV is HSE06's by our DFT code.", "As the Fermi level rises through the gap, the defect's charge goes from 0 to −1. (0/−1) is shallow: no deeper state of its hole was found, and a hydrogen-like model with a calculated band mass of 0.43 free-electron masses binds it by under 0.01 eV. No positive state was found to be stable in the gap.", "Counting from the valence-band top, the study from r²SCAN's energies, in the same gap, has (0/−1) shallow, under 0.01 eV from the valence-band top by a hydrogen-like model.", "At a charge of −1, it has 4 Ru at 2.49 Å, 4 Fe at 2.50 Å and 6 Ti at 2.88 Å, where Si had 4 Fe at 2.52 Å, 4 Ru at 2.52 Å and 6 Ti at 2.91 Å.", "In HSE06 some of the charge is in a band at a charge of 0, so that state is left out.", "These further numbers aren't settled. A state at a charge of 0 isn't counted, since some of the charge is in a band. If it is counted, then by HSE06's own states, at 0 and −1, (0/−1) lies 0.19 eV inside the valence band. The energy of so spread a hole depends on the cell. At its one k-point, the perfect crystal's highest filled level lies 0.47 eV below the valence-band top, and the hole gains up to 0.17 eV by exchange with itself."], "on_the_method": {"known_error": "Only two deep acceptors' levels were checked, which were 0.06 and 0.13 eV deeper than measured."}}, "run_times": {"this_property": ["Our DFT code, r²SCAN single point (4 atoms, 6×6×6 k-mesh): 5 s on 4 vCPUs (AMD EPYC).", "Our DFT code, HSE06 single point with band energies (4 atoms, 7×7×7 k-mesh, bands at 2 k-points): 20 s on 16 vCPUs (AMD EPYC).", "Our DFT code, r²SCAN single point with band energies (4 atoms, 7×7×7 k-mesh, bands at 4 k-points): 5 s on 4 vCPUs (AMD EPYC).", "Our DFT code, r²SCAN DFPT Γ-point phonons, permittivity and Born charges with their ground state (4 atoms, 9×9×9 k-mesh, further k-points of its own for the field's response): 31 s on 4 vCPUs (AMD EPYC).", "pydefect, finite-size charge corrections, 7 runs: 2 to 3 s each on 4 vCPUs (AMD EPYC), summing to 18 s.", "Its runs, timed or not, include those on the perfect crystal, and the semilocal search for the defect's structures."]}}